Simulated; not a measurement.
{"film": "organosilicate glass (SiCOH) with one methyl group to three Si", "guest": "Na", "charge": "+1", "method": "Plane-wave PAW DFT in our DFT code, at Γ, in fixed periodic cells with one added atom of the guest. Many starts were proposed by a learned potential, and r²SCAN found every structure here, with a cutoff of 330 eV, coarse grids and a held total spin. Energies are single points at those structures, with a free spin and the program's search for lower electronic states, in r²SCAN, r²SCAN+rVV10 and PBEsol at 570 eV, and in HSE06 and DD-PBE0 at 510 eV. (The cutoffs are smooth, and the program's warnings quote their upper ends, 10% higher.) Another method may prefer another site, spin or path than r²SCAN's. DD-PBE0 is PBE0 with 1/ε∞ of exact exchange, here 0.48. A full shell with a wide gap was tested for a magnetic state only in r²SCAN. There is no spin–orbit coupling, and no thermal or zero-point term. A cell's highest filled and lowest empty Kohn–Sham levels are given where they lie at the guest, shifted for its images, which can put them outside the gap.", "cells": "The film is modelled by 5 periodic cells, with no surface, which were chosen from 12 for a low energy and a wide gap. Each was built from chosen groups, with no dangling bond, by Wooten, Winer and Weaire's bond switching on our own rough springs, at a chosen 1.72 g/cm³, so its chemistry is assumed, and a deposited film has more defects. The learned potential PET-MAD-S 1.6 then relaxed each, with or without a brief anneal, and kept whichever of 60 or more local disturbances lowered it, and r²SCAN+rVV10 relaxed it to zero stress. This record uses 3 of them.", "check_against_measurements": "This film and charge haven't been checked. In the method's main check, which it missed, singly charged ions' barriers in SiO₂ and As₂Se₃ were about a quarter too low. Six looser comparisons were from 56% too low to 31% too high, and four disputed or doubtful measurements were missed by factors of 2 to 9.", "known_errors": "Cells' barriers scatter by a median 21% of their mean. A missed chain leaves a barrier too high, and a missed site too low. Searched twice as hard from another seed, 11 barriers under 2.8 eV moved by a mean of 7% (37% at worst). Higher ones are usually too high: 11 moved by a mean of 12% (39% at worst), mostly downwards. The RPA, at r²SCAN's structures, differed from 113 full shells' barriers by a mean of 4%, and VASP's r²SCAN from 14 barriers by 1%. In cells four times as large, 9 barriers at charge +1 moved by a mean of 1.4%, and 3 other saddles weren't found again. Real films have rarer and deeper traps, and other defects, than a few small cells do.", "film_alone": {"atoms_in_a_cell": {"Si": 30, "C": 10, "O": 55, "H": 30}, "density_g_per_cm3": 1.79, "r²SCAN_permittivity_at_Γ_as_a_median_of_three_cells": {"static": 3.27, "optical": 2.07}, "gap_at_Γ_eV": {"r²SCAN": 6.36, "r²SCAN+rVV10": 6.22, "PBEsol": 5.68, "HSE06": 7.25, "DD-PBE0": 10.12}}, "definitions": "A cell's barrier is the highest top on the lowest chain of hops found that takes the guest from its lowest site to a site at least 10 Å away, and counts from the lowest site. The search, in r²SCAN, pulled the guest from the low sites in many directions, ran elastic bands between some of them, converged the saddles that mattered, and relaxed to both sides of each. The other methods were run only at the first site and r²SCAN's one or two highest tops, so they can miss their own highest. It's that atom's own barrier, with no field and no other defect. The charge is the whole cell's, and the barrier has no correction for its images. The film's strain energy is that of its atoms as they stand, with the guest taken away, over the untouched film. Its lasting change compares the last site with the first, each emptied and relaxed. Two of the film's atoms count as bonded up to 0.33 Å over their covalent radii's sum, unless both are Si, Ge, B or P and they share two or more N, O or C neighbours. A bond is listed as broken or made only if their distance also changes by over 0.5 Å, and a metal's contacts with metals, Si or Ge aren't listed.", "this_charge's_mean_energy_over_the_stablest_at_mid-gap_eV": {"r²SCAN": 0.0, "HSE06": 0.0}, "mean_barrier_eV": {"r²SCAN": 0.6, "r²SCAN+rVV10": 0.6, "PBEsol": 0.58, "HSE06": 0.6, "DD-PBE0": 0.63}, "methods_spread_percent_of_r²SCAN's": 8, "methods_agree_on_the_cells'_order": true, "rates": {"about": "log₁₀ of the rate a second of such a move, from each method's mean barrier, with an assumed prefactor of 10¹³ a second, no field, and the film and the charge unchanged. An error of 0.2 eV is 1.5 powers of ten at 400 °C.", "100 °C": {"r²SCAN": 4.9, "r²SCAN+rVV10": 4.9, "PBEsol": 5.2, "HSE06": 4.9, "DD-PBE0": 4.5, "r²SCAN's_slowest_and_fastest_cells": [4.6, 5.2]}, "400 °C": {"r²SCAN": 8.5, "r²SCAN+rVV10": 8.5, "PBEsol": 8.7, "HSE06": 8.5, "DD-PBE0": 8.3, "r²SCAN's_slowest_and_fastest_cells": [8.3, 8.7]}}, "by_cell": {"cell 1": {"search": "186 pulls and 7 bands met 55 sites and 22 converged saddles, in 6,317 force calls, of which the last 3,622 gained little or nothing.", "barrier_eV": {"r²SCAN": 0.59, "r²SCAN+rVV10": 0.59, "PBEsol": 0.59, "HSE06": 0.59, "DD-PBE0": 0.62, "RPA on r²SCAN's orbitals, at Γ only, with a screening cutoff of 400 eV": 0.61}, "r²SCAN": {"lowest_site": {"film's_bonds_changed": "none", "neighbours_Å": "O 2.34, O 2.50, O 2.52, O 2.56", "guest's_Bader_charge_e": 0.93, "cell's_moment_μB": 0, "film's_strain_energy_eV": 0.35, "atoms_within_3.6_Å_of_the_guest_xyz": "O -1.72 -1.40 0.75; O 1.88 0.65 -1.53; O 0.27 -0.98 2.30; O 1.21 -1.80 -1.35; Si 2.50 -0.82 -1.21; H -1.95 -0.55 -2.10; O 2.94 -0.80 0.34; Si -1.13 -1.87 2.21; H -2.89 0.64 -1.15; C -2.88 -0.38 -1.54; Si -3.06 -1.63 -0.19"}, "highest_top": {"distance_from_the_lowest_site_Å": 7.7, "film's_bonds_changed_since_then": "none", "neighbours_Å": "H 2.39, O 2.39, H 2.42, O 2.48", "guest's_Bader_charge_e": 0.93, "cell's_moment_μB": 0, "film's_strain_energy_eV": 0.37, "atoms_within_3.6_Å_of_the_guest_xyz": "H -2.04 -1.03 -0.67; O 1.75 0.82 1.41; H -0.20 2.26 -0.83; O 0.43 -1.25 2.10; H -1.53 1.39 -1.69; C -0.71 2.10 -1.79; Si 1.91 -0.58 2.26; O 0.78 0.04 -3.06; H 0.29 -3.18 0.05; C -2.77 -1.73 -0.24; O -2.94 0.25 1.69; O 2.66 2.36 -0.52; O 2.93 -1.52 1.43; Si 0.46 1.65 -3.16; Si 2.67 2.15 1.08"}, "hops": [{"top_eV": 0.47, "neighbours_at_the_top_Å": "O 2.38, H 2.53, O 2.71", "next_site_eV": 0.24, "neighbours_there_Å": "O 2.39, O 2.42, O 2.60, O 2.67", "guest_moves_Å": 5.0, "film's_largest_move_Å": 1.8, "lesser_sites_passed": 1}, {"top_eV": 0.59, "neighbours_at_the_top_Å": "H 2.39, O 2.39, H 2.42, O 2.48", "next_site_eV": 0.11, "neighbours_there_Å": "O 2.31, O 2.32, O 2.57, O 2.57", "guest_moves_Å": 5.5, "film's_largest_move_Å": 0.4, "lesser_sites_passed": 2}, {"top_eV": 0.59, "neighbours_at_the_top_Å": "H 2.36, O 2.41, O 2.48, H 2.53, H 2.55, O 2.91", "next_site_eV": 0.12, "neighbours_there_Å": "O 2.33, O 2.42, O 2.45", "guest_moves_Å": 4.1, "film's_largest_move_Å": 0.4}], "film's_bonds_changed_at_the_end": "none", "lasting_change_in_the_film_eV": 0.0}}, "cell 2": {"search": "175 pulls and 5 bands met 39 sites and 12 converged saddles, in 4,062 force calls, of which the last 3,643 gained little or nothing.", "barrier_eV": {"r²SCAN": 0.63, "r²SCAN+rVV10": 0.62, "PBEsol": 0.6, "HSE06": 0.64, "DD-PBE0": 0.65}, "r²SCAN": {"lowest_site": {"film's_bonds_changed": "none", "neighbours_Å": "O 2.31, O 2.38, O 2.48, O 2.50", "guest's_Bader_charge_e": 0.92, "cell's_moment_μB": 0, "film's_strain_energy_eV": 0.37, "atoms_within_3.6_Å_of_the_guest_xyz": "O 2.14 -0.44 -0.75; O -2.11 -0.49 0.99; O -0.10 -0.44 2.44; O 1.42 1.99 -0.51; O -2.03 -1.67 -1.34; Si 2.72 1.09 -0.91; Si -1.72 -0.22 2.57; Si -2.71 -1.75 0.14; H -1.56 2.80 -0.73; O 1.11 -2.55 -1.95; Si 2.46 -1.96 -1.31"}, "highest_top": {"distance_from_the_lowest_site_Å": 8.1, "film's_bonds_changed_since_then": "none", "neighbours_Å": "O 2.40, O 2.50, O 2.52", "guest's_Bader_charge_e": 0.93, "cell's_moment_μB": 0, "film's_strain_energy_eV": 0.39, "atoms_within_3.6_Å_of_the_guest_xyz": "O 2.04 1.13 0.58; O -2.41 0.59 -0.36; O 2.14 -0.92 -0.96; H -0.44 -2.64 -1.15; O -0.92 2.19 -1.81; Si 3.01 0.38 -0.54; Si -2.14 2.17 -0.74; H -2.07 -2.38 0.64; Si 1.70 -1.95 -2.19; O -1.67 2.89 0.62; Si -3.40 -0.33 0.61; C 0.49 -3.12 -1.46; Si 2.05 2.76 0.89"}, "hops": [{"top_eV": 0.17, "neighbours_at_the_top_Å": "O 2.33, O 2.39, O 2.54, O 2.62, O 2.85", "next_site_eV": 0.05, "neighbours_there_Å": "O 2.35, O 2.41, O 2.47, O 2.48, O 2.64", "guest_moves_Å": 3.0, "film's_largest_move_Å": 1.9, "lesser_sites_passed": 1}, {"top_eV": 0.17, "neighbours_at_the_top_Å": "O 2.32, O 2.41, O 2.59, O 2.60, O 2.79", "next_site_eV": 0.0, "neighbours_there_Å": "O 2.31, O 2.38, O 2.50, O 2.52, O 2.90", "guest_moves_Å": 3.0, "film's_largest_move_Å": 0.3}, {"top_eV": 0.49, "neighbours_at_the_top_Å": "O 2.26, O 2.37, O 2.48, O 2.60, O 2.74", "next_site_eV": 0.02, "neighbours_there_Å": "O 2.41, O 2.49, O 2.54, O 2.76, O 2.79, O 2.87, O 2.91", "guest_moves_Å": 5.7, "film's_largest_move_Å": 0.3, "lesser_sites_passed": 1}, {"top_eV": 0.43, "neighbours_at_the_top_Å": "O 2.25, O 2.39, O 2.48, O 2.86", "next_site_eV": 0.27, "neighbours_there_Å": "O 2.33, O 2.34, O 2.47", "guest_moves_Å": 3.1, "film's_largest_move_Å": 0.2}, {"top_eV": 0.63, "neighbours_at_the_top_Å": "O 2.40, O 2.50, O 2.52", "next_site_eV": 0.39, "neighbours_there_Å": "O 2.31, O 2.38, O 2.40, O 2.41", "guest_moves_Å": 4.8, "film's_largest_move_Å": 0.4, "lesser_sites_passed": 1}], "film's_bonds_changed_at_the_end": "none", "lasting_change_in_the_film_eV": 0.0}}, "cell 3": {"search": "231 pulls and 9 bands met 45 sites and 37 converged saddles, in 8,407 force calls, of which the last 3,655 gained little or nothing.", "barrier_eV": {"r²SCAN": 0.58, "r²SCAN+rVV10": 0.6, "PBEsol": 0.54, "HSE06": 0.57, "DD-PBE0": 0.62}, "r²SCAN": {"lowest_site": {"film's_bonds_changed": "none", "neighbours_Å": "O 2.35, O 2.38, H 2.41, O 2.49, O 2.77, O 2.82", "guest's_Bader_charge_e": 0.92, "cell's_moment_μB": 0, "film's_strain_energy_eV": 0.34, "atoms_within_3.6_Å_of_the_guest_xyz": "O 1.25 -0.98 1.73; O -0.29 0.27 -2.35; H -1.52 -0.64 1.76; O 0.75 2.37 -0.18; H -0.69 0.75 2.56; O -0.46 -2.62 0.76; O 2.22 0.05 -1.74; C -1.61 0.18 2.49; O 2.19 1.41 1.76; Si 1.17 -0.01 -3.00; Si 0.72 -2.51 1.88; O -1.42 2.50 -1.63; H -2.41 0.84 2.14; Si -1.58 1.25 -2.66; Si 2.22 2.45 0.53; Si 2.53 -0.10 2.29; Si -0.12 3.36 -1.18"}, "highest_top": {"distance_from_the_lowest_site_Å": 5.4, "film's_bonds_changed_since_then": "none", "neighbours_Å": "H 2.36, O 2.41, H 2.50, O 2.54, O 2.65, O 2.85", "guest's_Bader_charge_e": 0.92, "cell's_moment_μB": 0, "film's_strain_energy_eV": 0.44, "atoms_within_3.6_Å_of_the_guest_xyz": "H -2.31 0.14 -0.45; O 2.07 0.90 -0.85; H -1.86 -1.61 -0.44; O 1.37 -2.14 0.10; O 0.41 -1.25 2.30; C -2.48 -0.84 -0.90; O 0.41 2.79 -0.38; Si 1.84 -1.64 1.59; Si 1.34 2.16 -1.57; O 2.67 -0.29 1.34; O 0.32 1.50 -2.61; Si 3.32 0.61 0.15"}, "hops": [{"top_eV": 0.16, "neighbours_at_the_top_Å": "H 2.28, O 2.33, O 2.33", "next_site_eV": 0.05, "neighbours_there_Å": "O 2.37, O 2.40, O 2.46, O 2.46", "guest_moves_Å": 2.2, "film's_largest_move_Å": 0.2}, {"top_eV": 0.37, "neighbours_at_the_top_Å": "O 2.42, O 2.45", "next_site_eV": 0.23, "neighbours_there_Å": "O 2.46, O 2.64, O 2.67, O 2.77, O 2.82", "guest_moves_Å": 3.6, "film's_largest_move_Å": 0.2}, {"top_eV": 0.3, "neighbours_at_the_top_Å": "O 2.46, O 2.65, O 2.66, O 2.76, O 2.80", "next_site_eV": 0.23, "neighbours_there_Å": "O 2.46, O 2.65, O 2.65, O 2.76, O 2.81", "guest_moves_Å": 0.0, "film's_largest_move_Å": 1.8}, {"top_eV": 0.58, "neighbours_at_the_top_Å": "H 2.36, O 2.41, H 2.50, O 2.54, O 2.65, O 2.85", "next_site_eV": 0.13, "neighbours_there_Å": "O 2.29, O 2.39, O 2.39, O 2.48, O 2.56, O 2.68", "guest_moves_Å": 4.6, "film's_largest_move_Å": 1.9}, {"top_eV": 0.58, "neighbours_at_the_top_Å": "O 2.19, O 2.29, O 2.31, O 2.36, O 2.85", "next_site_eV": 0.45, "neighbours_there_Å": "O 2.30, O 2.37, O 2.54, O 2.57, O 2.66", "guest_moves_Å": 2.9, "film's_largest_move_Å": 0.3}, {"top_eV": 0.56, "neighbours_at_the_top_Å": "H 2.45, O 2.54, O 2.62, O 2.63, O 2.78, O 2.79", "next_site_eV": 0.2, "neighbours_there_Å": "O 2.36, O 2.37, O 2.39, H 2.47, H 2.55", "guest_moves_Å": 4.3, "film's_largest_move_Å": 1.6, "lesser_sites_passed": 1}], "film's_bonds_changed_at_the_end": "none", "lasting_change_in_the_film_eV": 0.0}}}, "run_times": ["further relaxations at one charge, in r²SCAN at the searches' cutoff, in our DFT code, 3 runs (126 atoms): 655 to 699 s each on 8 vCPUs (AMD EPYC).", "a stretch of the search for hops, in r²SCAN at the searches' cutoff, in our DFT code, 7 runs (126 atoms): 4,427 to 7,356 s each on 8 vCPUs (AMD EPYC, Intel Xeon).", "single points in r²SCAN, with the search for lower states, in our DFT code, 8 runs (125 to 126 atoms): 152 to 426 s each on 8 vCPUs (AMD EPYC, Intel Xeon).", "single points in r²SCAN, then r²SCAN+rVV10, then PBEsol, with the search for lower states, in our DFT code, 9 runs (126 atoms): 79 to 174 s each on 8 vCPUs (AMD EPYC, Intel Xeon).", "single points in HSE06, then DD-PBE0, with the search for lower states, in our DFT code, 9 runs (126 atoms): 14 to 23 s each on one H200.", "relaxations of the film with the guest taken out, in r²SCAN at the searches' cutoff, in our DFT code, 3 runs (125 atoms): 107 to 239 s each on 4 vCPUs (AMD EPYC).", "single point with r²SCAN, then the RPA, in our DFT code, 3 runs (126 atoms): 51 to 61 s each on one H200."]}